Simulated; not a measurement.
{"formula": "La2Cu4Ga3Sn", "space_group": "P-4m2", "property": "optical response and colour of a metal", "method": {"name": "r²SCAN", "program": "dft", "known_error": "In our tests on 21 metals, its reflectance near 633 nm missed the measured one by 4 percentage points in the median, but by 19 to 28 in copper, TiN and AuAl₂, and in an earlier test by 38 in VN."}, "notes": ["The spectrum is that of independent particles, without local fields or spin–orbit coupling. The free electrons' damping isn't calculated, but taken as 0.1 eV. The transitions between bands are smeared by 0.1 eV, and their lifetimes, which would smooth peaks and dips, are left out.", "A reflectance is a flat surface's at normal incidence, and the colour is that of its mirror reflection in daylight. They and ε are means over polarisations. The film is free-standing and has that mean ε, and the sunlight is AM1.5G. The sphere is far smaller than the wavelength, and a value for a range is a mean over photon energy.", "r²SCAN puts the filled d bands of Cu too high, so any transitions from them begin too low, in a true metal by some tenths of an eV. r²SCAN misplaces the f levels of La, so the transitions from or to them are unreliable.", "The lowest plasmon is taken as the first energy at which ε₁ rises through zero with an ε₂ under 2, or under 5 if that zero is sharp. The strongest peak of energy loss can lie far higher. Over 8 eV ε₁ often grazes zero, so the plasmon can be many eV wide, and another zero could have counted. Its energy hasn't been tested against measurement."], "values": {"unscreened_plasma_energy_of_free_electrons_eV": 4.62, "least_unscreened_plasma_energy_over_polarisations_eV": 3.71, "polarisation_of_plasmon_and_onset": "across c", "lowest_plasmon_eV": 13.12, "interband_onset_eV": null, "reflectance_percent": {"450 nm": 48, "550 nm": 54, "633 nm": 54, "650 nm": 55}, "permittivity_at_633_nm": {"ε1": -3.9, "ε2": 16}, "interband_ε2": {"0.5 eV": 61, "0.75 eV": 38, "1 eV": 27, "1.25 eV": 22, "1.5 eV": 21, "2 eV": 16, "3 eV": 8.8, "5 eV": 8.1}, "plasmonic_quality_−ε1/ε2_at_633_nm": 0.24, "colour_CIELAB": {"L*": 78, "a*": -1, "b*": 5, "C*": 5}, "sunlight_absorbed_by_an_opaque_piece_percent": 39, "daylight_through_a_10_nm_film_percent": 30, "width_of_hyperbolic_range_eV": 0.0, "absorption_of_a_small_sphere_in_water_um2_per_um3": {"400 to 700 nm": 21, "700 to 1350 nm": 6.3}, "mean_interband_ε2_from_800_to_2500_nm": 31}, "structure": {"cell": {"a": 4.306, "c": 10.277}, "sites": [["La", "2g", 0, 0.5, 0.2364], ["Cu", "1a", 0, 0, 0], ["Cu", "1b", 0.5, 0.5, 0], ["Cu", "2g", 0, 0.5, 0.6424], ["Ga", "1c", 0.5, 0.5, 0.5], ["Ga", "2g", 0, 0.5, 0.8808], ["Sn", "1d", 0, 0, 0.5]], "relaxed_in": "r²SCAN", "starting_structure": "a calculated one from the Alexandria database"}, "ground_state": {"method": "r²SCAN", "program": "dft", "energy_above_hull_meV_per_atom": 33, "magnetic_order": "none"}, "notes_on_the_results": {"notes": ["The free electrons' plasma energy is 4.62 eV (5.0 across c and 3.7 along c). The plasmon is given for light polarised across c, where the crystal conducts best. That polarisation's ε₁ first rises through zero at 3.21 eV, but with an ε₂ of 8.3 that is too damped to count as a plasmon. The lowest zero that is sharp, or has little loss, is the plasmon at 13.12 eV.", "Up to 8 eV, the mean ε₂ of the transitions between bands has a local peak of 12 at 3.8 eV. For light polarised across c, the ε₂ of the transitions between bands is already over 1 at 0.3 eV, the lowest energy that is looked at, so no onset is given. A clear window, in which it stays under 1 just above the plasmon, is looked for only where the plasmon lies under 5 eV.", "At 633 nm, by axis, ε is −5.7 + 19i across c and −0.27 + 11i along c. Depending on the polarisation, it reflects 59% across c and 45% along c, a contrast of 14 points.", "The absorption of a small sphere of it in water has no strong, clear peak between 0.5 and 5 eV, but rises to 65 μm² per μm³ by 5 eV. The sphere's plasmon needs ε₁ near −3.5 and a small ε₂.", "From 2.09 eV to 3.21 eV, ε₁ is negative for one polarisation and positive for another. But to count as hyperbolic it has to be larger in size than ε₂ in both, and no such range is 0.05 eV wide. Within that stretch it comes nearest at 2.96 eV, where ε is −2.8 + 8.5i across c and 3.2 + 10i along c."]}, "run_times": {"this_property": ["r²SCAN single point with independent-particle optics (10 atoms, 294 k-points, 147-point k-mesh for the optics, 158 bands, k·p interpolation between the k-points): 95 s on 4 vCPUs (AMD EPYC)."]}}